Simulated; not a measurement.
{"formula": "AgAu2Zn", "space_group": "Imm2", "property": "optical response and colour of a metal", "method": {"name": "r²SCAN", "program": "dft", "known_error": "In our tests on 21 metals, its reflectance near 633 nm missed the measured one by 4 percentage points in the median, but by 19 to 28 in copper, TiN and AuAl₂, and in an earlier test by 38 in VN."}, "notes": ["The spectrum is that of independent particles, without local fields or spin–orbit coupling. The free electrons' damping isn't calculated, but taken as 0.1 eV. The transitions between bands are smeared by 0.1 eV, and their lifetimes, which would smooth peaks and dips, are left out.", "A reflectance is a flat surface's at normal incidence, and the colour is that of its mirror reflection in daylight. They and ε are means over polarisations. The film is free-standing and has that mean ε, and the sunlight is AM1.5G. The sphere is far smaller than the wavelength, and a value for a range is a mean over photon energy.", "r²SCAN puts the filled d bands of Ag and Au too high, so any transitions from them begin too low, in a true metal by some tenths of an eV.", "The lowest plasmon is taken as the first energy at which ε₁ rises through zero with an ε₂ under 2, or under 5 if that zero is sharp."], "structure": {"cell": {"a": 3.831, "b": 4.154, "c": 8.35}, "sites": [["Ag", "2a", 0, 0, 0], ["Au", "2a", 0, 0, 0.48], ["Au", "2b", 0, 0.5, 0.2392], ["Zn", "2b", 0, 0.5, 0.7441]], "relaxed_in": "r²SCAN", "starting_structure": "a calculated one from the Alexandria database"}, "values": {"unscreened_plasma_energy_of_free_electrons_eV": 8.38, "least_unscreened_plasma_energy_over_polarisations_eV": 7.84, "polarisation_of_plasmon_and_onset": "along c", "lowest_plasmon_eV": null, "interband_onset_eV": null, "reflectance_percent": {"450 nm": 54, "550 nm": 77, "633 nm": 88, "650 nm": 89}, "permittivity_at_633_nm": {"ε1": -16, "ε2": 4.8}, "interband_ε2": {"0.5 eV": 45, "0.75 eV": 56, "1 eV": 25, "1.25 eV": 12, "1.5 eV": 7.0, "2 eV": 3.8, "3 eV": 6.8, "5 eV": 4.2}, "plasmonic_quality_−ε1/ε2_at_633_nm": 3.4, "colour_CIELAB": {"L*": 90, "a*": 3, "b*": 19, "C*": 19}, "sunlight_absorbed_by_an_opaque_piece_percent": 18, "daylight_through_a_10_nm_film_percent": 49, "width_of_hyperbolic_range_eV": 0.0, "absorption_of_a_small_sphere_in_water_um2_per_um3": {"400 to 700 nm": 28, "700 to 1350 nm": 1.2}, "mean_interband_ε2_from_800_to_2500_nm": 29}, "ground_state": {"method": "r²SCAN", "program": "dft", "energy_above_hull_meV_per_atom": 35, "magnetic_order": "none"}, "notes_on_the_results": {"notes": ["The free electrons' plasma energy is 8.38 eV (7.8 along a, 8.2 along b and 9.0 along c). The plasmon is given for light polarised along c, where the crystal conducts best. That polarisation's ε₁ first rises through zero at 5.99 eV, but with an ε₂ of 3.5 that is too damped to count as a plasmon. With such a loss a zero counts only if its width is under a fifth of its energy, and this one's width is more than that energy. That polarisation has no plasmon up to 23 eV.", "Up to 8 eV, the mean ε₂ of the transitions between bands has local peaks of 62 at 0.7 eV and 6.8 at 3.0 eV. For light polarised along c, the ε₂ of the transitions between bands is already over 1 at 0.3 eV, the lowest energy that is looked at, so no onset is given.", "At 633 nm, depending on the polarisation, it reflects 86% along a, 88% along b and 89% along c, a contrast of 4 points by the unrounded values.", "The absorption of a small sphere of it in water has no strong, clear peak between 0.5 and 5 eV, but rises to 95 μm² per μm³ by 5 eV. The sphere's plasmon needs ε₁ near −3.5 and a small ε₂.", "From 5.80 eV to 6.08 eV, ε₁ is negative for one polarisation and positive for another, and that is the widest of several such stretches. But to count as hyperbolic it has to be larger in size than ε₂ in both, and no such range is 0.05 eV wide. Within that stretch it comes nearest at 6.03 eV, where ε is 0.02 + 3.8i along a, −0.05 + 3.8i along b and 0.04 + 3.5i along c.", "The remaining notes are on the crystal's structure and ground state.", "The crystal lies 35 meV per atom above another structure of this formula, one built by analogy with a form of CuAgAu₂, in space group P4/mmm."]}, "run_times": {"this_property": ["r²SCAN single point with independent-particle optics (4 atoms, 864 k-points, 57 bands, k·p interpolation between the k-points): 67 s on 4 vCPUs (Intel Xeon)."]}}